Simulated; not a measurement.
{"formula": "Ca3Rh6Si5", "space_group": "Pmmn", "property": "orbital make-up of the electronic states", "method": {"name": "r²SCAN, with Löwdin's projections of the states", "program": "our DFT code", "known_error": "In our tests on 61 crystals, our DFT code and VASP agreed within 0.05 eV on a centre and 1 point on a share nine times in ten, but another choice of orbitals often changes a share by 10 to 60% of itself, and typically moves a centre by 0.1 eV, or by 0.3 for an early metal's d and 0.7 for a metal's p."}, "notes": ["Our DFT code projects the states on free atoms' orbitals, made orthogonal by Löwdin's method, and our own script averages over energy, so counts and shares are approximate.", "A shell's centre is the mean energy of the middle 80% of its filled states, over all its element's atoms, and its marks are the means around their 10% and 90% points. Its count includes its share of the bonds, so a formally empty shell has one too.", "Energies are from the Fermi level, and states are counted down to −12 eV, or −17 for Si 3p. A shell may have gaps between its marks, so its centre is a mean and needn't be a level. Weight in a distant band can pull a mark far out, and the centre too.", "Densities of states are of both spins, and are converged to about 5%, except beside narrow peaks and in dips. Those at the Fermi level are averaged over about 0.1 eV, so beside a steep edge they take in its tail.", "The rest of the states lies in shells that aren't named, such as most elements' outer s, or in no orbital, as between the atoms. Most metals' empty p shells aren't projected on, so their neighbours' counts and shares take in part of that weight.", "The empty d shell of Ca is projected on for the shares, and not for the counts.", "The d shell of Ca is wide enough to take in part of the neighbours' states, so its weight at the Fermi level can be too high."], "values": {"filled_shells": {"Rh 4d": {"electrons_per_atom": 8.5, "centre_eV": -3.04, "lower_mark_eV": -5.2, "upper_mark_eV": -1.3}, "Si 3p": {"electrons_per_atom": 2.9, "centre_eV": -3.55, "lower_mark_eV": -5.4, "upper_mark_eV": -0.8}}, "states_at_the_fermi_level_per_eV_per_atom": 0.32, "mean_states_per_eV_per_atom_in_ranges_from_the_fermi_level": {"−1.5 to 0 eV": 0.51, "−0.3 to 0 eV": 0.32, "0 to 0.3 eV": 0.34, "0 to 1.5 eV": 0.45}, "shares_at_the_fermi_level_percent": {"Rh 4d": 38, "Si 3p": 35, "Ca 3d": 16, "the rest": 11}, "states_at_the_fermi_level_per_eV_per_atom_of_its_element": {"Ca 3d": 0.24, "Rh 4d": 0.28, "Si 3p": 0.31}}, "structure": {"origin_choice": 2, "cell": {"a": 3.925, "b": 12.513, "c": 9.726}, "sites": [["Ca", "2a", 0.25, 0.25, 0.2408], ["Ca", "4e", 0.25, 0.5994, 0.2493], ["Rh", "2b", 0.25, 0.75, 0.0093], ["Rh", "2b", 0.25, 0.75, 0.5303], ["Rh", "4e", 0.25, 0.0805, 0.4881], ["Rh", "4e", 0.25, 0.5506, 0.9], ["Si", "2a", 0.25, 0.25, 0.5913], ["Si", "4e", 0.25, 0.1242, 0.9924], ["Si", "4e", 0.25, 0.5731, 0.6496]], "relaxed_in": "r²SCAN", "starting_structure": "a calculated one from the Alexandria database"}, "ground_state": {"method": "r²SCAN", "program": "our DFT code", "energy_above_hull_meV_per_atom": 69, "magnetic_order": "none"}, "notes_on_the_results": {"notes": ["Within 1.5 eV of the Fermi level the density of states, per eV and atom and averaged over about 0.1 eV, is highest (0.96) at the lower end of that range. Within 1.5 eV of the Fermi level it is lowest (0.31) at −0.05 eV."]}, "run_times": {"this_property": ["Our DFT code, r²SCAN single point with density of states, 2 runs (28 atoms, 108 k-points, 714-point k-mesh for the density of states): 2.8 to 3.4 min each on 16 vCPUs (Intel Xeon).", "Of these, the runs added for the analysis of the shells (methods run: r²SCAN) used 44 vCPU-minutes.", "Of these, the runs added for the analysis of the Fermi level (methods run: r²SCAN) used 55 vCPU-minutes.", "A calculation may also rest on runs that weren't added for it."]}}